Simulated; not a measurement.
{"formula": "Mg3(PO4)2", "space_group": "P2_1/c", "property": "relaxed structure and ground state", "method": {"name": "PBE0", "program": "dft", "in_general": "The crystal is relaxed with density functional theory in a plane-wave PAW code, using PBE0, a hybrid functional with a quarter of exact exchange, with spin. DFT starts from a learned potential's guess (PET-MAD or PET-OMat) where that lies near the starting structure, and from the starting structure too where the guess goes far. A few collinear magnetic orders are tried wherever a moment survives, and the relaxation keeps the starting symmetry unless such an order lowers it. All this is at 0 K, for perfectly ordered crystals, without zero-point energy, spin–orbit coupling, a Hubbard U or long-range dispersion forces. Here r²SCAN relaxes each crystal first and searches its magnetic orders. PBE0 then relaxes it again on a coarser k-mesh, and its energy is corrected to the usual mesh by the change that r²SCAN shows between the two. In HSE06, where we tested it, that leaves an error of about 2 meV per atom in an insulator, and up to 20 in a metal. Where both functionals give a crystal no moments and a gap of over 0.15 eV, and r²SCAN shows that the coarser mesh displaces its structure, that is corrected in the same way."}, "values": {"volume_Å3_per_atom": 12.29, "density_g_per_cm3": 2.73, "formation_energy_eV_per_atom": -2.762, "band_gap_eV": 7.85, "least_direct_gap_eV": 7.88, "magnetic_order": "none"}, "structure": {"cell": {"a": 5.078, "b": 8.243, "c": 8.859, "beta": 120.49}, "sites": [["Mg", "2a", 0, 0, 0], ["Mg", "4e", 0.0157, 0.144, 0.6082], ["P", "4e", 0.3318, 0.6948, 0.2985], ["O", "4e", 0.178, 0.6372, 0.7374], ["O", "4e", 0.1901, 0.5757, 0.1435], ["O", "4e", 0.2532, 0.6448, 0.4379], ["O", "4e", 0.3229, 0.1988, 0.1258]], "relaxed_in": "PBE0", "starting_structure": "a measured one from the Crystallography Open Database", "before_relaxation": {"space_group": "P2_1/c", "cell": {"a": 5.071, "b": 8.282, "c": 8.832, "beta": 120.93}, "sites": [["Mg", "2a", 0, 0, 0], ["Mg", "4e", 0.0175, 0.1432, 0.6095], ["P", "4e", 0.3359, 0.6946, 0.3004], ["O", "4e", 0.1878, 0.6371, 0.7408], ["O", "4e", 0.1914, 0.5759, 0.1455], ["O", "4e", 0.2599, 0.6446, 0.4411], ["O", "4e", 0.3226, 0.1995, 0.1262]]}}, "measured": ["Measured at 296 K: a = 5.071 Å, b = 8.282 Å, c = 8.832 Å and β = 120.93° (Hong et al., Acta Crystallographica C, 2010; COD 2017953). The relaxed volume is 0.4% larger. In the measured cell, the relaxed fractional coordinates put every atom within 0.05 Å of its measured place."], "notes_on_the_results": {"notes": ["Relaxed Mg₃(PO₄)₂: space group P2_1/c, 26 atoms in the primitive cell, 12.29 Å³ per atom, 2.73 g/cm³", "Neighbours: Mg1 has 6 O (2 at 2.02, 2 at 2.14 and 2 at 2.18 Å) [MgO₆ octahedron, angles 80 to 100°]. Mg2 has 5 O at 1.97 to 2.12 Å. P has 4 O (2 at 1.53, 1 at 1.54 and 1 at 1.55 Å). O1, O2, O3 and O4 have 1 P at 1.53 to 1.55 Å and 2 Mg at 1.97 to 2.18 Å. The shortest Mg–Mg distance is 3.00 Å.", "Formation energy: −2.762 eV per atom, from hcp Mg (space group P6_3/mmc), black P (space group Cmce; measured enthalpies usually start from red P or else from white P, which lies higher) and O₂ molecules.", "Magnetism: no moments.", "r²SCAN had relaxed the crystal to 12.18 Å³ per atom.", "Band gap (PBE0): 7.85 eV, indirect, from a point near k = (0.01, 0, 0.31) to Γ. At their nearest, the two edges' k-points lie 0.26 Å⁻¹ apart. The least direct gap is 7.88 eV, at Γ. On this structure r²SCAN's gap is 5.91 eV, and its least direct gap is 5.93 eV. Here k is in the reciprocal axes of the conventional cell."]}, "run_times": {"this_calculation": ["r²SCAN single point, 3 runs (26 atoms): from 8 s (36 k-points, spin-polarised) to 10 s (144 k-points) on 16 vCPUs (AMD EPYC), summing to 26 s.", "r²SCAN single point (26 atoms, 12 k-points): 5 s on 4 vCPUs (AMD EPYC).", "r²SCAN relaxation (26 atoms, 36 k-points, 5 steps): 9 s on 16 vCPUs (AMD EPYC).", "PBE0 relaxation (26 atoms, 12 k-points, 5 steps): 41 s on 16 vCPUs (Intel Xeon).", "r²SCAN single point with band energies, 2 runs (26 atoms, 36 k-points): 5 s (bands at 21 k-points) and 14 s (bands at 86 k-points) on 16 vCPUs (AMD EPYC).", "PBE0 single point with band energies (26 atoms, 20 k-points, bands at 1 k-point): 15 s on 16 vCPUs (AMD EPYC).", "Together these used 30 vCPU-minutes."]}}